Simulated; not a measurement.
{"formula": "Na2AgAlAs2", "space_group": "Ibam", "property": "Bader charges", "method": {"name": "r²SCAN, with Bader's analysis of the density", "program": "our DFT code", "known_error": "In our tests on over 100 crystals, our DFT code's and VASP's mean charges of an element differed by 0.01 e in the median, and by about 0.3 e at most, in perchlorates, where our DFT code's match a calculation with all the electrons."}, "notes": ["A Bader charge is not an oxidation state: in a salt it's usually smaller, and in an alloy it also counts how the atoms share the space.", "Our own script averages the atoms' charges, and gives any maximum of the density on a bond between two like atoms of a non-metal or metalloid to those atoms."], "values": {"mean_charges_e": {"Na": 0.83, "Ag": -0.08, "Al": 2.0, "As": -1.79}, "mean_basin_volumes_Å3": {"Na": 10.1, "Ag": 21.3, "Al": 7.1, "As": 39.1}}, "structure": {"cell": {"a": 5.884, "b": 14.101, "c": 6.111}, "sites": [["Na", "8j", 0.2135, 0.1752, 0], ["Ag", "4a", 0, 0, 0.25], ["Al", "4b", 0.5, 0, 0.25], ["As", "8j", 0.2094, 0.3885, 0]], "relaxed_in": "r²SCAN", "starting_structure": "a calculated one, made by putting other elements into a structure from the Materials Project or the Crystallography Open Database and relaxing it with the learned potential PET-OMat"}, "ground_state": {"method": "r²SCAN", "program": "our DFT code", "energy_above_hull_meV_per_atom": 0, "magnetic_order": "none"}, "notes_on_the_results": {"notes": ["The remaining notes are on the crystal's structure and ground state.", "At its size, the gap in r²SCAN is typically 20 to 40% too narrow, by our tests, and can be under half the real one."]}, "run_times": {"this_property": ["Our DFT code, r²SCAN single point with Bader charges (12 atoms, 147 k-points): 24 s on 4 vCPUs (AMD EPYC)."]}}